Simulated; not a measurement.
{"formula": "VS2", "space_group": "P-3m1", "property": "dilute substitutional solute", "of": {"solute": "O", "on_the_site_of": "S"}, "method": {"name": "r²SCAN+rVV10 supercell, relaxed in a fixed cell and corrected for its strain", "program": "dft", "known_error": "In pure non-magnetic metals, plain r²SCAN missed 22 measured heats of solution by 0.13 eV on average and up to 0.5, 32 changes of volume by 0.6 Å³ and up to 3.8, with transition metals' the worst, and 18 bindings with a vacancy by 0.07 eV and up to 0.2, and all three heats at saturation were 0.3 to 0.7 eV too high; no compound was checked; no magnet was checked in this functional."}, "notes": ["One atom of O took the place of one of S in a ferromagnetic supercell of 54 atoms that repeats every 9.8 Å, and the atoms were relaxed in the fixed cell.", "The remaining notes are on the crystal's structure and ground state.", "A real form can lie above another if it is made at high pressure or temperature. DFT can also misrank two forms, as r²SCAN puts rutile above anatase, and hcp Co above bcc.", "r²SCAN+rVV10 can give a metal moments that are too large, or that the real one lacks, and can choose the wrong order."], "caution": "Some of these results are doubtful; see the notes after them.", "structure": {"cell": {"a": 3.257, "c": 5.747}, "sites": [["V", "1a", 0, 0, 0], ["S", "2d", "1/3", "2/3", 0.2472]], "relaxed_in": "r²SCAN+rVV10", "starting_structure": "a calculated one from the Materials Project"}, "values": {"replaces": "S", "heat_of_solution_from_its_element_eV": -2.03, "chemical_potential_of_the_replaced_atom_for_that_heat_from_its_element_eV": -0.06, "heat_of_solution_at_saturation_eV": 0.49, "change_of_volume_Å3_per_solute_atom": -4.6}, "ground_state": {"method": "r²SCAN+rVV10", "program": "dft", "energy_above_hull_meV_per_atom": 27, "magnetic_order": "ferromagnetic", "kind_of_order_is_decided_in_this_method": false}, "notes_on_the_results": {"notes": ["Its heat of solution on S is −2.03 eV, counted from O₂ molecules, so dissolving it gives off heat. By these energies the host lies above a mixture of other phases, and so can't grow in equilibrium. The conditions that those would set stand in for its growth, with a chemical potential, counted from the element at 0 K, of −0.06 eV for S. At saturation the heat on S is 0.49 eV, with chemical potentials, counted from the elements at 0 K, of −2.52 eV for O and −0.06 eV for S, in equilibrium with solid VS₄ from the Materials Project, solid V₅S₈ from the Materials Project and solid V₄O₇ from the Materials Project. The higher the heat at saturation, the less dissolves there. The other elements' sites weren't calculated, and may be cheaper. The host lies 27 meV per atom above its competing phases of other formulas, and is taken as level with them for the chemical potentials, which is a convention: setting them by the host and some of those phases could move a heat by many times that much.", "Relaxing moves the nearest atoms: 3 V by 0.02 Å inwards. The O ends 0.79 Å off the site, and as nearest neighbours has 3 V at 1.96 Å. By the cell's stress and the host's bulk modulus, each atom of O would shrink the crystal by 4.6 Å³, or 26% of a mean atom's volume. The solute is set against the supercell relaxed without it, which lies 0.19 eV under the undistorted crystal. The O has next to no moment. It changes the crystal's net moment by +0.18 μB.", "No site between the atoms was calculated. The cell was relaxed again after the O had been pushed 0.3 Å off its place, so that no symmetry could hold it. That gained no more than 0.02 eV. A lower form may still have been missed. Zero-point motion and the entropy of vibrations are left out.", "Only the neutral solute was calculated. The host's bands only touch or overlap slightly, so the real crystal may have a gap, and a charged solute may then cost less.", "The remaining notes are on the crystal's structure and ground state.", "Another structure of this formula, one from the Materials Project in space group P6_3/mmc, lies 13 meV per atom below the crystal.", "The magnetic order is undecided, since the lowest states are too close to rank with confidence.", "The V ions lie on a symmetry axis and, by a rough count from the net moment, may have their d level partly filled, and no run started from a Jahn–Teller distortion that alternates from ion to ion. So r²SCAN+rVV10 could have missed a gap that needs such a distortion, or an order of the orbitals or charges.", "The ground state's bands, in r²SCAN+rVV10, touch or overlap only slightly, and that functional can close a real gap."]}, "run_times": {"this_property": ["Choice of a supercell: 4 s on 16 vCPUs (AMD EPYC).", "r²SCAN+rVV10 single point (3 atoms, 2,592 k-points, spin-polarised): 26 s on 16 vCPUs (AMD EPYC).", "r²SCAN+rVV10 single point, 4 runs (spin-polarised): from 24 s (3 atoms, 2,592 k-points) to 2.9 min (54 atoms, 144 k-points) on 16 vCPUs (AMD EPYC), summing to 5.5 min.", "r²SCAN+rVV10 relaxation in a fixed cell, 3 runs (54 atoms, 18 k-points, spin-polarised): from 74 s (6 steps) to 2.3 min (10 steps) on 16 vCPUs (AMD EPYC), summing to 5.0 min.", "Together these used 2.9 vCPU-hours.", "Its runs, timed or not, include those on the perfect crystal, but not any shared ones behind its elements' energies and its competing phases."]}}